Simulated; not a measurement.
{"formula": "Si2Se3S", "space_group": "Cm", "property": "point defect", "of": {"defect": "S vacancy"}, "method": {"name": "DD-RSH-CAM supercell at one k-point, with the atoms held where r²SCAN+rVV10 left them after a search in PBEsol, and corrected for its size", "program": "VASP 6.6.1, with our DFT code for the band gap and the permittivities, and pydefect 0.10.1 for the correction", "known_error": "Seven anion vacancies' levels were 0.2 eV from measured ones on average."}, "notes": ["Charges from +2 to −2 were calculated, in a supercell of 48 atoms whose images lie 11.5 Å apart. There, at one mean-value k-point, away from Γ, VASP relaxed twelve defect structures with PBEsol, and then, with r²SCAN+rVV10, the best at each charge that the defect held. A relaxation stops, often at its first step in the second functional, once it is predicted to gain under 4 meV more in the first or 8 meV in the second, and that gain is counted. One that runs out of steps may have up to 50 meV left. The size correction (after Kumagai and Oba) uses a static permittivity of 4.0 to 8.8 by axis.", "The remaining notes are on the crystal's structure and ground state.", "The gap in r²SCAN+rVV10 is typically 20 to 30% too narrow, by our tests."], "structure": {"cell": {"a": 11.293, "b": 5.759, "c": 5.856, "beta": 121.02}, "sites": [["Si", "4b", 0, 0.2467, 0], ["Se", "2a", 0.1249, 0, 0.3472], ["Se", "2a", 0.3727, 0, 0.0863], ["Se", "2a", 0.6225, 0, 0.9012], ["S", "2a", 0.8865, 0, 0.6876]], "relaxed_in": "r²SCAN+rVV10", "starting_structure": "a calculated one from the Open Quantum Materials Database"}, "values": {"host_band_gap_eV": 3.66, "stable_charges": [0, -1], "transition_levels": [{"charges": "0/-1", "above_valence_band_eV": 3.33, "below_conduction_band_eV": 0.33}]}, "ground_state": {"method": "r²SCAN+rVV10", "program": "our DFT code", "energy_above_hull_meV_per_atom": 17, "magnetic_order": "none"}, "notes_on_the_results": {"notes": ["VASP then ran DD-RSH-CAM on three of the defect's structures and on the perfect cell, with the atoms held. Those are the states that were stable in r²SCAN or might become so, and the hybrid hasn't tested any other charge. The valence-band top is the perfect cell's highest level, moved by r²SCAN's step from its k-point to the true top, and the gap of 3.7 eV is DD-RSH-CAM's by our DFT code. DD-RSH-CAM's share of exact exchange falls from 100% at short range to 22% at long range, which is the inverse of the crystal's electronic permittivity, and is half way between at 0.4 Å.", "As the Fermi level rises through the gap, the defect's charge goes from 0 to −1. (0/−1) lies 3.33 eV above the valence-band top and 0.33 eV below the conduction-band bottom. No positive state was found to be stable in the gap.", "Counting from the valence-band top, the study from r²SCAN+rVV10's energies, in HSE06's gap of 2.9 eV, has (0/−1) at 2.66 eV. That puts (0/−1) 0.23 eV below HSE06's conduction-band bottom.", "At a charge of 0, its 2 nearest Si (at first 2.14 Å away) move about 0.05 Å inwards. At a charge of −1, with one unpaired electron and 75% of the atoms' spin on two Si and two Se, its 2 nearest Si (at first 2.14 Å away) move about 0.15 Å inwards."]}, "run_times": {"this_property": ["Our DFT code, r²SCAN DFPT permittivity and Born charges with their ground state (6 atoms, 120 k-points, further k-points of its own for the field's response): 11 s on 16 vCPUs (AMD EPYC).", "Our DFT code, RPA@r²SCAN dielectric matrix at one q-point with its ground state (6 atoms, 4 k-points, 681 empty bands, 150 eV screening cutoff): 10 s on 16 vCPUs (AMD EPYC).", "Our DFT code, DD-RSH-CAM single point (6 atoms, 60 k-points): 57 s on 16 vCPUs (AMD EPYC).", "Our DFT code, DD-RSH-CAM's screened stand-in single point with band energies (6 atoms, 60 k-points, bands at 3 k-points): 72 s on 16 vCPUs (AMD EPYC).", "Our DFT code, r²SCAN single point, 2 runs (6 atoms): 9 s (60 k-points) and 13 s (245 k-points) on 4 vCPUs (AMD EPYC).", "Our DFT code, r²SCAN single point with band energies, 3 runs (6 atoms): from 8 s (60 k-points, bands at 15 k-points) to 16 s (60 k-points, bands at 118 k-points) on 4 vCPUs (AMD EPYC), summing to 36 s.", "Our DFT code, HSE06 single point with band energies (6 atoms, 60 k-points, bands at 3 k-points): 42 s on 16 vCPUs (AMD EPYC).", "Our DFT code, r²SCAN DFPT Γ-point phonons, permittivity and Born charges with their ground state (6 atoms, 120 k-points, further k-points of its own for the field's response): 22 s on 16 vCPUs (AMD EPYC).", "pydefect, finite-size charge corrections, 13 runs: 2 to 3 s each on 4 vCPUs (AMD EPYC), summing to 29 s.", "Its runs, timed or not, include those on the perfect crystal, and the semilocal search for the defect's structures."]}}